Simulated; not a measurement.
{"formula": "Hf2TiPdN", "space_group": "P4/mmm", "property": "optical response and colour of a metal", "method": {"name": "r²SCAN", "program": "dft", "known_error": "In our tests on 21 metals, its reflectance near 633 nm missed the measured one by 4 percentage points in the median, but by 19 to 28 in copper, TiN and AuAl₂, and in an earlier test by 38 in VN."}, "notes": ["The spectrum is that of independent particles, without local fields or spin–orbit coupling. The free electrons' damping isn't calculated, but taken as 0.1 eV. The transitions between bands are smeared by 0.1 eV, and their lifetimes, which would smooth peaks and dips, are left out.", "A reflectance is a flat surface's at normal incidence, and the colour is that of its mirror reflection in daylight. They and ε are means over polarisations. The film is free-standing and has that mean ε, and the sunlight is AM1.5G. The sphere is far smaller than the wavelength, and a value for a range is a mean over photon energy.", "The lowest plasmon is taken as the first energy at which ε₁ rises through zero with an ε₂ under 2, or under 5 if that zero is sharp. The strongest peak of energy loss can lie far higher. Over 8 eV ε₁ often grazes zero, so the plasmon can be many eV wide, and another zero could have counted. Its energy hasn't been tested against measurement."], "structure": {"cell": {"a": 4.375, "c": 4.1}, "sites": [["Hf", "2e", 0, 0.5, 0.5], ["Ti", "1a", 0, 0, 0], ["Pd", "1c", 0.5, 0.5, 0], ["N", "1b", 0, 0, 0.5]], "relaxed_in": "r²SCAN", "starting_structure": "a calculated one from the Alexandria database"}, "values": {"unscreened_plasma_energy_of_free_electrons_eV": 3.37, "polarisation_of_plasmon_and_onset": "none, as they are those of the mean ε", "lowest_plasmon_eV": 13.45, "interband_onset_eV": null, "reflectance_percent": {"450 nm": 50, "550 nm": 50, "633 nm": 48, "650 nm": 50}, "permittivity_at_633_nm": {"ε1": 4.6, "ε2": 17}, "interband_ε2": {"0.5 eV": 27, "0.75 eV": 26, "1 eV": 24, "1.25 eV": 23, "1.5 eV": 22, "2 eV": 17, "3 eV": 12, "5 eV": 9.8}, "colour_CIELAB": {"L*": 75, "a*": 0, "b*": -1, "C*": 1}, "sunlight_absorbed_by_an_opaque_piece_percent": 49, "daylight_through_a_10_nm_film_percent": 25, "width_of_hyperbolic_range_eV": 0.0, "absorption_of_a_small_sphere_in_water_um2_per_um3": {"400 to 700 nm": 15, "700 to 1350 nm": 5.2}, "mean_interband_ε2_from_800_to_2500_nm": 24}, "ground_state": {"method": "r²SCAN", "program": "dft", "energy_above_hull_meV_per_atom": 104, "magnetic_order": "none"}, "notes_on_the_results": {"notes": ["The free electrons' plasma energy is 3.37 eV (3.3 across c and 3.4 along c). The mean ε₁ first rises through zero at 0.66 eV, but with an ε₂ of 30 that is too damped to count as a plasmon. The lowest zero that is sharp, or has little loss, is the plasmon at 13.45 eV.", "Up to 8 eV, the mean ε₂ of the transitions between bands has a local peak of 11 at 5.4 eV. It is already over 1 at 0.3 eV, the lowest energy that is looked at, so no onset is given. A clear window, in which it stays under 1 just above the plasmon, is looked for only where the plasmon lies under 5 eV.", "At 633 nm, by axis, ε is 7.0 + 20i across c and −0.22 + 12i along c. Depending on the polarisation, it reflects 49% across c and 45% along c, a contrast of 4 points.", "Between 0.5 and 5 eV, a small sphere of it in water absorbs with its most prominent peak at 4.04 eV, where its cross-section for each volume is 39 μm² per μm³ and ε is 0.53 + 7.8i for the polarisation that absorbs most. The sphere's plasmon needs ε₁ near −3.5 and a small ε₂.", "From 0.64 eV to 1.16 eV, ε₁ is negative for one polarisation and positive for another, and that is the widest of several such stretches. But to count as hyperbolic it has to be larger in size than ε₂ in both, and no such range is 0.05 eV wide. Within that stretch it comes nearest at 0.88 eV, where ε is 11 + 22i across c and −4.8 + 34i along c."]}, "run_times": {"this_property": ["r²SCAN single point with independent-particle optics (5 atoms, 700 k-points, 175-point k-mesh for the optics, 89 bands, k·p interpolation between the k-points): 53 s on 4 vCPUs (AMD EPYC)."]}}